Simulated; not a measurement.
{"formula": "NaAsSe2", "space_group": "Pbca", "property": "relaxed structure and ground state", "method": {"name": "r²SCANh", "program": "dft", "in_general": "The crystal is relaxed with density functional theory in a plane-wave PAW code, using r²SCANh, a hybrid of r²SCAN with a tenth of exact exchange, with spin. DFT starts from a learned potential's guess (PET-MAD or PET-OMat) where that lies near the starting structure, and from the starting structure too where the guess goes far. A few collinear magnetic orders are tried wherever a moment survives, and the relaxation keeps the starting symmetry unless such an order lowers it. All this is at 0 K, for perfectly ordered crystals, without zero-point energy, spin–orbit coupling, a Hubbard U or long-range dispersion forces. Here r²SCAN relaxes each crystal first and searches its magnetic orders. r²SCANh then relaxes it again on a coarser k-mesh, and its energy is corrected to the usual mesh by the change that r²SCAN shows between the two. That leaves an error of about 2 meV per atom in an insulator, and up to 20 in a metal. Where both functionals give a crystal no moments and a gap of over 0.15 eV, and r²SCAN shows that the coarser mesh displaces its structure, that is corrected in the same way."}, "values": {"volume_Å3_per_atom": 26.84, "density_g_per_cm3": 3.96, "formation_energy_eV_per_atom": -0.661, "band_gap_eV": 1.82, "least_direct_gap_eV": 1.82, "magnetic_order": "none"}, "structure": {"cell": {"a": 5.866, "b": 24.452, "c": 11.976}, "sites": [["Na", "8c", 0.2289, 0.251, 0.1246], ["Na", "8c", 0.2388, 0.4988, 0.6249], ["As", "8c", 0.2093, 0.6083, 0.8545], ["As", "8c", 0.2561, 0.1421, 0.3542], ["Se", "8c", 0.1706, 0.1255, 0.1561], ["Se", "8c", 0.2298, 0.2361, 0.3737], ["Se", "8c", 0.2054, 0.1245, 0.6563], ["Se", "8c", 0.2385, 0.5142, 0.8741]], "relaxed_in": "r²SCANh", "starting_structure": "a measured one from the Crystallography Open Database", "before_relaxation": {"space_group": "Pbca", "cell": {"a": 5.83, "b": 24.27, "c": 11.82}, "sites": [["Na", "8c", 0.199, 0.2481, 0.1247], ["Na", "8c", 0.2401, 0.5007, 0.6266], ["As", "8c", 0.2122, 0.6122, 0.8565], ["As", "8c", 0.2252, 0.1385, 0.3559], ["Se", "8c", 0.1426, 0.1219, 0.1553], ["Se", "8c", 0.2031, 0.2331, 0.3734], ["Se", "8c", 0.2068, 0.1284, 0.6553], ["Se", "8c", 0.2405, 0.5182, 0.8761]]}}, "measured": ["Measured at an unlisted temperature: a = 5.830 Å, b = 24.270 Å and c = 11.820 Å (Eisenmann and Schäfer, Zeitschrift für anorganische und allgemeine Chemie 456, 87, 1979; COD 1527333). The relaxed volume is 2.7% larger. In the measured cell, the relaxed fractional coordinates put every atom within 0.21 Å of its measured place."], "notes_on_the_results": {"notes": ["Relaxed NaAsSe₂: space group Pbca, 64 atoms in the primitive cell, 26.84 Å³ per atom, 3.96 g/cm³", "Neighbours: Na1 and Na2 have 6 Se at 2.95 to 3.11 Å [NaSe₆ octahedron, angles 76 to 105°]. As1 and As2 have 3 Se at 2.32 to 2.47 Å [AsSe₃ trigonal pyramid]. Se1 and Se3 have 2 As at 2.46 to 2.47 Å (103° apart) and 2 Na at 3.07 to 3.11 Å. Se2 and Se4 have 1 As at 2.32 Å and 4 Na at 2.95 to 3.02 Å.", "Formation energy: −0.661 eV per atom, from bcc Na (space group Im-3m), grey As (space group R-3m) and trigonal Se (space group P3_121).", "Magnetism: no moments.", "r²SCAN had relaxed the crystal to 26.84 Å³ per atom.", "Band gap (r²SCANh): 1.82 eV, direct, at Γ. On this structure r²SCAN's gap is 1.36 eV, and direct."]}, "run_times": {"this_calculation": ["The learned potential PET-MAD, first guess at the structure, which DFT may not use (64 atoms): 12 s on 4 vCPUs (Intel Xeon).", "r²SCAN single point, 4 runs (64 atoms): from 76 s (8 k-points, spin-polarised) to 3.0 min (30 k-points) on 16 vCPUs, summing to 7.3 min.", "r²SCAN single point, 2 runs (64 atoms, 3 k-points): 20 to 21 s each on 4 vCPUs (AMD EPYC).", "r²SCAN relaxation, 3 runs (64 atoms): from 74 s (3 k-points, 6 steps) to 3.4 min (8 k-points, 8 steps) on 16 vCPUs, summing to 7.5 min.", "r²SCANh relaxation (64 atoms, 3 k-points, 6 steps): 4.5 min on 32 vCPUs (AMD EPYC).", "r²SCANh single point (64 atoms, 3 k-points): 1.7 min on 32 vCPUs (Intel Xeon).", "r²SCAN single point with band energies, 2 runs (64 atoms, 8 k-points): 33 s (bands at 9 k-points) and 1.9 min (bands at 44 k-points) on 16 vCPUs (AMD EPYC).", "r²SCANh single point with band energies (64 atoms, 4 k-points, bands at 2 k-points): 3.1 min on 32 vCPUs (AMD EPYC).", "Together these used 9.6 vCPU-hours."]}}